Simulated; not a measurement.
{"step": "Zr(cyclo[CCHCHCHCH])(CH3)2(Cp)* → Zr(CH3)2(Cp)* + cyclo[CCHCHCHCH]*", "abbreviations": {"Cp": "cyclopentadienyl, C5H5"}, "face": "D0₂₃-ZrAl₃(110)", "about": "Part of a network of reactions for the thermal atomic layer deposition of ZrAl3 on itself. The slab was cut from the crystal at rev-vdW-DF2's lattice (a = 4.007, c = 17.296 Å), and is 8.6 Å thick, with its lowest 57% of atoms held and Al outermost. In rev-vdW-DF2 it had the lowest surface energy of 26 endings of 5 low-index faces that aren't polar, each in its smallest cell, at chemical potentials midway between those of the film's equilibria with its two neighbouring solids. In rev-vdW-DF2's tests of this slab with Cl, CO and an adatom, a finer k-mesh than the energies' moved an energy of adsorption by up to 0.03 eV (1.9%), a wider cell (where the site was the same) by 0.01 eV (0.7%), and more held layers by 0.05 eV (3.6%), where the percentages are of those energies' mean size. The film is taken to be this form of the crystal, though it may grow in another, or be amorphous.", "method": "Plane-wave PAW DFT in our DFT code. rev-vdW-DF2 made the structures and vibrations, from starts that learned potentials proposed, and r²SCAN+rVV10, optB88-vdW and RPBE are single points on those structures. optB88-vdW is close kin to rev-vdW-DF2, so their agreement shows little, and RPBE has no dispersion, so it binds large fragments too weakly. A star marks what is adsorbed. Each fragment is alone in its cell on a clean face, where a film that grows is crowded and rough. Energies are electronic, with no zero-point energy unless they say so. The slab is Al110Zr30, with its lowest 80 atoms held, in a cell of 2.45 nm² by 27.5 Å, with a dipole correction. Its k-mesh is 2×2 shifted for structures and 2×2 shifted for energies, which are extrapolated from a Gaussian smearing of 0.2 eV. Each energy had a search for lower electronic states. rev-vdW-DF2's also tested for a magnet, and the other methods have spin only where it found one. Wavenumbers are with the slab held still, so by the reduced mass the stretch of a bond to one of its atoms is too low, by up to about half where that atom is much the lighter. Reactants and products are each at their lowest found, and apart, from runs that aren't among those timed here. Atoms count as bonded within 1.22 times the sum of their covalent radii plus 0.1 Å, and hollows of different stacking aren't told apart.", "search": "The learned potential PET-MAD began 32 scans, and refined the lowest, which it also tried at 24 other places. Another learned potential climbed from 32 copies of the lowest tops. DFT tried 2 of the lowest paths, and a lower one may exist. Moves between sites and conformers are taken to be faster than the step. One calculator jumped between all these structures, which is the likely cause of any warning on its trajectory's energy.", "known_errors": ["Against 15 barriers of small molecules on Ru, Rh, Ir and NiAl, derived from measurements (three are those of functionals that match molecular beams, one of them RPBE), the mean absolute error was 0.41 eV (46% of the mean size) in rev-vdW-DF2, 0.50 (55%) in r²SCAN+rVV10, 0.35 (39%) in optB88-vdW and 0.16 (18%) in RPBE. On average rev-vdW-DF2 put the 7 from the gas 0.56 eV (77%) too low, the 5 splittings on the surface 0.29 eV (31%) too low and the 3 recombinations 0.28 eV (22%) too high. In rev-vdW-DF2, 29 differences between them of over 0.2 eV (0.87 on average) were 58% off, and 86% had the right sign. So rev-vdW-DF2 missed our pass mark (0.2 eV and 25%, with differences under 50% off and 85% right in sign). RPBE met it. Trends between faces are barely tested. No measured case had a halogen, a precursor or a large ligand, or was on Mo or a silicide.", "In all 26 whole reactions that were checked against tabulated enthalpies (of metal halides, carbonyls and RuO₄), all four methods put the way from the gaseous precursor to the film too far uphill, by a mean 1.6 to 1.9 eV a molecule (47% to 57% of the mean size). Their spread doesn't show this error, and how it's shared among the steps is unknown.", "A random 162 steps were searched again on PET-MAD alone, about three times as hard and from another seed. In rev-vdW-DF2 its top was over 0.1 eV lower (about 14% of a typical barrier) in 24, and that much higher in 11. Only 10 of the lower ones were converged saddles that lead to the products, and those were at most 0.5 eV lower.", "As a test of the program alone, VASP made r²SCAN+rVV10 single points on the same structures for 1099 steps of smaller fragments without spin. Its barriers differed from our DFT code's by a mean 0.004 eV (0.6% of their mean size), and by at most 0.03."], "outcome": "In DFT a rough band between a minimum of the reactants and one of the products showed no saddle above both, so the top is the highest minimum on it.", "top_above_the_reactants_eV": {"rev-vdW-DF2": 0.17, "r²SCAN+rVV10": 0.18, "optB88-vdW": 0.28, "RPBE": 0.56, "range": "0.39 eV, 131% of their mean size (0.11 eV without RPBE)"}, "reaction_energy_eV": {"rev-vdW-DF2": -0.15, "r²SCAN+rVV10": -0.12, "optB88-vdW": -0.02, "RPBE": 0.06, "range": "0.21 eV, of values near zero (0.13 eV without RPBE)", "signs": "differ, but only by RPBE's"}, "rates": {"about": "By transition-state theory, at kT/h over the highest in free energy of the top and the two sides, with no tunnelling, diffusion or count of equivalent paths. Where two fragments meet, a constant is per site, and is to be multiplied by both coverages. The adsorbate's atoms vibrate harmonically on a rigid slab, with imaginary modes and those under 50 cm⁻¹ raised to that, which understates the entropy of what is loosely bound.", "°C": [200, 300, 400], "forward": {"rev-vdW-DF2_zero_point_change_to_the_top_eV": -0.03, "rev-vdW-DF2_prefactor_over_the_top_at_300_°C_per_s": "6.4e+12", "log10_rate_constant_per_s": {"rev-vdW-DF2": [11.2, 11.6, 11.8], "r²SCAN+rVV10": [11.1, 11.5, 11.7], "optB88-vdW": [10.0, 10.6, 11.0], "RPBE": [7.1, 8.2, 8.9], "range": [4.1, 3.4, 2.9], "range_without_RPBE": [1.2, 1.0, 0.8]}}, "backward": {"rev-vdW-DF2_zero_point_change_to_the_top_eV": -0.01, "rev-vdW-DF2_prefactor_over_the_top_at_300_°C_per_s": "1.3e+13", "log10_rate_constant_per_s": {"rev-vdW-DF2": [9.7, 10.4, 10.8], "r²SCAN+rVV10": [9.9, 10.5, 11.0], "optB88-vdW": [9.9, 10.5, 11.0], "RPBE": [7.8, 8.8, 9.5], "range": [2.1, 1.7, 1.5], "range_without_RPBE": [0.2, 0.1, 0.2]}}}, "in_rev-vdW-DF2": {"apart": {"Zr(cyclo[CCHCHCHCH])(CH3)2(Cp)*": "C to 2 Al", "Zr(CH3)2(Cp)*": "Zr to 5 Al; C to 1 Al (×2)", "cyclo[CCHCHCHCH]*": "C to 2 Al; C to 1 Al"}, "along_the_path": {"before": {"eV_against_the_top_on_the_structures_mesh": -0.2, "parting_Zr1–C27_Å": 2.71, "bonded": "Zr to 4 Al and 1 Zr; C to 1 Al (×2); C to 2 Al"}, "top": {"eV_against_the_top_on_the_structures_mesh": 0.0, "parting_Zr1–C27_Å": 4.18, "bonded": "Zr to 4 Al and 1 Zr; C to 1 Al (×3); C to 2 Al"}, "after": {"eV_against_the_top_on_the_structures_mesh": 0.0, "parting_Zr1–C27_Å": 4.18, "bonded": "Zr to 4 Al and 1 Zr; C to 1 Al (×3); C to 2 Al"}}, "at_the_top": {"bonds_to_the_slab_Å": {"Zr1–Al(s)": [2.86, 2.98, 3.23, 3.37], "Zr1–Zr(s)": [3.12], "C2–Al(s)": [2.2], "C6–Al(s)": [2.16], "C20–Al(s)": [2.01, 2.07], "C27–Al(s)": [2.49]}, "own_bonds_Å": {"Zr1–C2": 2.42, "Zr1–C6": 2.46, "Zr1–C10": 2.57, "Zr1–C12": 2.56, "C10–C12": 1.42, "Zr1–C14": 2.56, "C12–C14": 1.43, "Zr1–C16": 2.56, "C14–C16": 1.43, "Zr1–C18": 2.57, "C10–C18": 1.42, "C16–C18": 1.42, "C20–C21": 1.45, "C21–C23": 1.39, "C23–C25": 1.42, "C20–C27": 1.47, "C25–C27": 1.39}, "bader_charge_e": -1.91, "bader_charges_e": {"Zr1": 1.53, "C2": -0.76, "C6": -0.73, "C10": -0.14, "C12": -0.16, "C14": -0.22, "C16": -0.16, "C18": -0.12, "C20": -1.17, "C21": -0.09, "C23": -0.06, "C25": -0.07, "C27": -0.18}, "work_function_eV": {"clean": 4.21, "with_it": 3.9}, "d_band_centre_of_the_bonded_atoms_when_clean_eV": 1.24, "largest_move_of_a_slab_atom_Å": 0.24, "wavenumbers_cm-1": "29i 51 54 63 73 79 109 113 127 152 160 184 191 210 247 260 287 290 300 309 327 337 369 432 528 573 586 588 590 624 625 723 731 789 806 811 821 825 833 834 851 877 889 906 990 995 1003 1035 1041 1045 1054 1114 1118 1126 1182 1200 1240 1264 1339 1345 1354 1359 1368 1371 1391 1395 1416 1423 1454 2862 2869 2901 2937 2977 3007 3054 3088 3100 3112 3114 3121 3123 3132 3150", "structure_Å": "Zr1 0.00 0.00 1.61; C2 0.88 -2.20 2.08; H3 1.47 -3.10 1.83; H4 0.14 -2.57 2.81; H5 1.63 -1.59 2.62; C6 -2.19 -1.07 1.94; H7 -2.79 -1.93 1.58; H8 -1.64 -1.50 2.79; H9 -2.92 -0.35 2.34; C10 0.49 0.36 4.11; H11 0.82 -0.49 4.70; C12 1.33 1.26 3.41; H13 2.42 1.24 3.39; C14 0.49 2.23 2.79; H15 0.86 3.15 2.33; C16 -0.86 1.91 3.08; H17 -1.74 2.46 2.75; C18 -0.86 0.76 3.91; H19 -1.74 0.27 4.33; C20 4.01 0.67 1.47; C21 4.69 1.64 2.30; H22 4.84 2.69 2.02; C23 5.12 1.04 3.48; H24 5.67 1.53 4.28; C25 4.76 -0.34 3.43; H26 5.00 -1.08 4.20; C27 4.09 -0.58 2.24; H28 3.68 -1.54 1.92; Zr(s) 0.46 0.25 -1.46; Al(s) 0.36 2.76 -0.02; Al(s) 2.70 1.31 0.09; Al(s) 0.55 -2.39 -0.09; Al(s) -2.00 -0.93 -0.21; Al(s) 5.28 -0.19 0.09"}}, "notes": ["Whatever has over nine atoms other than H is in a wider cell than the rest. Each energy is taken against its own cell's clean slab."], "run_times": ["a search for a fragment's poses with the learned potential PET-MAD (168 atoms): 1,947 s on 16 vCPUs (Intel Xeon).", "a search for a step's saddles with the learned potential PET-MAD (168 atoms): 2,771 s on 16 vCPUs (AMD EPYC).", "rev-vdW-DF2 search for a saddle and its ends in our DFT code, with the learned potential PET-MAD choosing the steps, 2 runs (168 atoms): 2,520 to 2,870 s each on 16 vCPUs (Intel Xeon).", "rev-vdW-DF2 relaxation of a slab in our DFT code (140 atoms): 65 s on 16 vCPUs (AMD EPYC).", "rev-vdW-DF2 single point on a slab in our DFT code, with a search for lower electronic states, 3 runs (140 to 168 atoms): 54 to 482 s each on 16 vCPUs (AMD EPYC).", "r²SCAN+rVV10 single point on a slab in our DFT code, with a search for lower electronic states, 2 runs (140 to 168 atoms): 179 to 318 s each on 16 vCPUs (AMD EPYC, Intel Xeon).", "optB88-vdW single point on a slab in our DFT code, with a search for lower electronic states, 2 runs (140 to 168 atoms): 87 to 191 s each on 16 vCPUs (Intel Xeon).", "RPBE single point on a slab in our DFT code, with a search for lower electronic states, 2 runs (140 to 168 atoms): 33 to 81 s each on 16 vCPUs (AMD EPYC, Intel Xeon).", "searches for saddles and their ends with a learned potential, and not DFT (168 atoms): 32 s on one shared H100.", "rev-vdW-DF2 force constants of an adsorbate by finite differences in our DFT code, 5 runs (168 atoms): 1,125 to 1,607 s each on 16 vCPUs (AMD EPYC)."]}